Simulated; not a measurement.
{"series": "A molecule parts over two of the surface's atoms (the etchant: HF; the proton's relay: none; the surface: bare GaP(110); the atoms to which its halves are drawn: Ga and P; the earlier steps' gas: HF)", "what_changes": "the number of earlier steps on that atom", "about": "These values are gathered from the members' own records, and the series may have further members that aren't given here. A pair of members is compared in the methods that have both. The methods disagree on it if two put it in opposite orders, each by more than any stated margin, and it's otherwise too close to tell if one is within that margin. Signs are counted likewise. A percentage is null where the mean size is within the margin. Agreement between methods doesn't show that they're right.", "quantities": [{"quantity": "the barrier from the lowest earlier minimum on the surface to the saddle, in eV", "methods_and_checks": ["Plane-wave PAW DFT on slabs in the DFT code, with no zero-point terms. A learned potential proposed the structures, r²SCAN+rVV10 converged them, and any other method is a single point on those. This sort of step hasn't been checked against measurements. Where 17 saddles from the same search were set against experiments, mostly for small molecules on silicon and metals, r²SCAN+rVV10's energy from the gas was off by 0.38 eV on average (70% of their mean size), and too low in 16. RPBE has no dispersion term, so can put a state that dispersion binds, as it does a large adsorbed molecule, far too high. The methods' agreement is therefore also counted without it."], "members": [{"member": "0", "r²SCAN+rVV10": 0.16, "HSE06-D3(BJ)": 0.25, "rev-vdW-DF2": 0.13, "RPBE": 0.18, "ωB97M-V": 0.31}, {"member": "1", "note": "The reacting atom loses a halogen on the way, so the path doesn't end in the named product."}, {"member": "2", "note": "Its own record lists a doubt. On its path the gas has already split at other atoms by intermediate 1, at -1.43 eV in r²SCAN+rVV10, and the way on to the named cation is uphill. In its path's product the new halogen also bridges to a second cation, Ga51.", "r²SCAN+rVV10": 0.54, "HSE06-D3(BJ)": 0.61, "rev-vdW-DF2": 0.52, "RPBE": 0.64, "ωB97M-V": 0.5}], "agreement": {"margin": 0.03, "all methods but RPBE": {"on_each_member's_sign": {"agree": 2, "disagree": 0}, "on_each_pair's_order": {"agree": 1, "disagree": 0}}, "all methods": {"on_each_member's_sign": {"agree": 2, "disagree": 0}, "on_each_pair's_order": {"agree": 1, "disagree": 0}}, "HSE06-D3(BJ) against r²SCAN+rVV10": {"on_each_member's_sign": {"agree": 2, "disagree": 0}, "on_each_pair's_order": {"agree": 1, "disagree": 0}, "mean_difference": 0.08, "mean_absolute_difference_as_percent_of_the_mean_size": 22.9, "mean_absolute_difference_in_changes_between_members_as_percent_of_their_mean_size": 5.3}, "rev-vdW-DF2 against r²SCAN+rVV10": {"on_each_member's_sign": {"agree": 2, "disagree": 0}, "on_each_pair's_order": {"agree": 1, "disagree": 0}, "mean_difference": -0.025, "mean_absolute_difference_as_percent_of_the_mean_size": 7.1, "mean_absolute_difference_in_changes_between_members_as_percent_of_their_mean_size": 2.6}, "ωB97M-V against r²SCAN+rVV10": {"on_each_member's_sign": {"agree": 2, "disagree": 0}, "on_each_pair's_order": {"agree": 1, "disagree": 0}, "mean_difference": 0.055, "mean_absolute_difference_as_percent_of_the_mean_size": 27.1, "mean_absolute_difference_in_changes_between_members_as_percent_of_their_mean_size": 50.0}, "RPBE against r²SCAN+rVV10": {"on_each_member's_sign": {"agree": 2, "disagree": 0}, "on_each_pair's_order": {"agree": 1, "disagree": 0}, "mean_difference": 0.06, "mean_absolute_difference_as_percent_of_the_mean_size": 17.1, "mean_absolute_difference_in_changes_between_members_as_percent_of_their_mean_size": 21.1}}}, {"quantity": "the largest rise on the whole way from the reactants to the products, any desorption included, in eV", "methods_and_checks": ["Plane-wave PAW DFT on slabs in the DFT code, with no zero-point terms. A learned potential proposed the structures, r²SCAN+rVV10 converged them, and any other method is a single point on those. This sort of step hasn't been checked against measurements. Where 17 saddles from the same search were set against experiments, mostly for small molecules on silicon and metals, r²SCAN+rVV10's energy from the gas was off by 0.38 eV on average (70% of their mean size), and too low in 16. RPBE has no dispersion term, so can put a state that dispersion binds, as it does a large adsorbed molecule, far too high. The methods' agreement is therefore also counted without it."], "members": [{"member": "0", "r²SCAN+rVV10": 0.16, "HSE06-D3(BJ)": 0.25, "rev-vdW-DF2": 0.13, "RPBE": 0.18, "ωB97M-V": 0.31}, {"member": "1", "note": "The reacting atom loses a halogen on the way, so the path doesn't end in the named product."}, {"member": "2", "note": "Its own record lists a doubt. On its path the gas has already split at other atoms by intermediate 1, at -1.43 eV in r²SCAN+rVV10, and the way on to the named cation is uphill. In its path's product the new halogen also bridges to a second cation, Ga51.", "r²SCAN+rVV10": 0.54, "HSE06-D3(BJ)": 0.61, "rev-vdW-DF2": 0.52, "RPBE": 0.64, "ωB97M-V": 0.5}], "agreement": {"margin": 0.03, "all methods but RPBE": {"on_each_member's_sign": {"agree": 2, "disagree": 0}, "on_each_pair's_order": {"agree": 1, "disagree": 0}}, "all methods": {"on_each_member's_sign": {"agree": 2, "disagree": 0}, "on_each_pair's_order": {"agree": 1, "disagree": 0}}, "HSE06-D3(BJ) against r²SCAN+rVV10": {"on_each_member's_sign": {"agree": 2, "disagree": 0}, "on_each_pair's_order": {"agree": 1, "disagree": 0}, "mean_difference": 0.08, "mean_absolute_difference_as_percent_of_the_mean_size": 22.9, "mean_absolute_difference_in_changes_between_members_as_percent_of_their_mean_size": 5.3}, "rev-vdW-DF2 against r²SCAN+rVV10": {"on_each_member's_sign": {"agree": 2, "disagree": 0}, "on_each_pair's_order": {"agree": 1, "disagree": 0}, "mean_difference": -0.025, "mean_absolute_difference_as_percent_of_the_mean_size": 7.1, "mean_absolute_difference_in_changes_between_members_as_percent_of_their_mean_size": 2.6}, "ωB97M-V against r²SCAN+rVV10": {"on_each_member's_sign": {"agree": 2, "disagree": 0}, "on_each_pair's_order": {"agree": 1, "disagree": 0}, "mean_difference": 0.055, "mean_absolute_difference_as_percent_of_the_mean_size": 27.1, "mean_absolute_difference_in_changes_between_members_as_percent_of_their_mean_size": 50.0}, "RPBE against r²SCAN+rVV10": {"on_each_member's_sign": {"agree": 2, "disagree": 0}, "on_each_pair's_order": {"agree": 1, "disagree": 0}, "mean_difference": 0.06, "mean_absolute_difference_as_percent_of_the_mean_size": 17.1, "mean_absolute_difference_in_changes_between_members_as_percent_of_their_mean_size": 21.1}}}, {"quantity": "the saddle's energy from the gas, in eV", "methods_and_checks": ["Plane-wave PAW DFT on slabs in the DFT code, with no zero-point terms. A learned potential proposed the structures, r²SCAN+rVV10 converged them, and any other method is a single point on those. This sort of step hasn't been checked against measurements. Where 17 saddles from the same search were set against experiments, mostly for small molecules on silicon and metals, r²SCAN+rVV10's energy from the gas was off by 0.38 eV on average (70% of their mean size), and too low in 16. RPBE has no dispersion term, so can put a state that dispersion binds, as it does a large adsorbed molecule, far too high. The methods' agreement is therefore also counted without it."], "members": [{"member": "0", "r²SCAN+rVV10": -0.52, "HSE06-D3(BJ)": -0.33, "rev-vdW-DF2": -0.43, "RPBE": -0.09, "ωB97M-V": -0.28}, {"member": "1", "note": "The reacting atom loses a halogen on the way, so the path doesn't end in the named product."}, {"member": "2", "note": "Its own record lists a doubt. On its path the gas has already split at other atoms by intermediate 1, at -1.43 eV in r²SCAN+rVV10, and the way on to the named cation is uphill. In its path's product the new halogen also bridges to a second cation, Ga51.", "r²SCAN+rVV10": -0.78, "HSE06-D3(BJ)": -0.6, "rev-vdW-DF2": -0.67, "RPBE": -0.32, "ωB97M-V": -0.59}], "agreement": {"margin": 0.03, "all methods but RPBE": {"on_each_member's_sign": {"agree": 2, "disagree": 0}, "on_each_pair's_order": {"agree": 1, "disagree": 0}}, "all methods": {"on_each_member's_sign": {"agree": 2, "disagree": 0}, "on_each_pair's_order": {"agree": 1, "disagree": 0}}, "HSE06-D3(BJ) against r²SCAN+rVV10": {"on_each_member's_sign": {"agree": 2, "disagree": 0}, "on_each_pair's_order": {"agree": 1, "disagree": 0}, "mean_difference": 0.185, "mean_absolute_difference_as_percent_of_the_mean_size": 28.5, "mean_absolute_difference_in_changes_between_members_as_percent_of_their_mean_size": 3.8}, "rev-vdW-DF2 against r²SCAN+rVV10": {"on_each_member's_sign": {"agree": 2, "disagree": 0}, "on_each_pair's_order": {"agree": 1, "disagree": 0}, "mean_difference": 0.1, "mean_absolute_difference_as_percent_of_the_mean_size": 15.4, "mean_absolute_difference_in_changes_between_members_as_percent_of_their_mean_size": 7.7}, "ωB97M-V against r²SCAN+rVV10": {"on_each_member's_sign": {"agree": 2, "disagree": 0}, "on_each_pair's_order": {"agree": 1, "disagree": 0}, "mean_difference": 0.215, "mean_absolute_difference_as_percent_of_the_mean_size": 33.1, "mean_absolute_difference_in_changes_between_members_as_percent_of_their_mean_size": 19.2}, "RPBE against r²SCAN+rVV10": {"on_each_member's_sign": {"agree": 2, "disagree": 0}, "on_each_pair's_order": {"agree": 1, "disagree": 0}, "mean_difference": 0.445, "mean_absolute_difference_as_percent_of_the_mean_size": 68.5, "mean_absolute_difference_in_changes_between_members_as_percent_of_their_mean_size": 11.5}}}, {"quantity": "the adsorption energy, in eV", "methods_and_checks": ["Plane-wave PAW DFT on slabs in the DFT code, with no zero-point terms. A learned potential proposed the structures, r²SCAN+rVV10 converged them, and any other method is a single point on those. This sort of step hasn't been checked against measurements. Where 17 saddles from the same search were set against experiments, mostly for small molecules on silicon and metals, r²SCAN+rVV10's energy from the gas was off by 0.38 eV on average (70% of their mean size), and too low in 16. RPBE has no dispersion term, so can put a state that dispersion binds, as it does a large adsorbed molecule, far too high. The methods' agreement is therefore also counted without it."], "members": [{"member": "0", "r²SCAN+rVV10": -0.67, "HSE06-D3(BJ)": -0.58, "rev-vdW-DF2": -0.56, "RPBE": -0.27, "ωB97M-V": -0.59}, {"member": "1", "note": "Its own record lists a doubt.", "r²SCAN+rVV10": -1.07, "HSE06-D3(BJ)": -0.95, "rev-vdW-DF2": -0.92, "RPBE": -0.52, "ωB97M-V": -1.0}, {"member": "2", "note": "Its own record lists a doubt. On its path the gas has already split at other atoms by intermediate 1, at -1.43 eV in r²SCAN+rVV10, and the way on to the named cation is uphill. In its path's product the new halogen also bridges to a second cation, Ga51.", "HSE06-D3(BJ)": -0.75, "rev-vdW-DF2": -0.72, "RPBE": -0.39, "ωB97M-V": -0.78}]}, {"quantity": "the reaction energy, in eV", "methods_and_checks": ["Plane-wave PAW DFT on slabs in the DFT code, with no zero-point terms. A learned potential proposed the structures, r²SCAN+rVV10 converged them, and any other method is a single point on those. This sort of step hasn't been checked against measurements. Where 17 saddles from the same search were set against experiments, mostly for small molecules on silicon and metals, r²SCAN+rVV10's energy from the gas was off by 0.38 eV on average (70% of their mean size), and too low in 16. RPBE has no dispersion term, so can put a state that dispersion binds, as it does a large adsorbed molecule, far too high. The methods' agreement is therefore also counted without it."], "members": [{"member": "0", "note": "Its path ends as F (on 1 Ga) + H (on 1 P). It's to the lowest product found, which is at another bond or site than the path. The path's own is -1.04 eV in r²SCAN+rVV10.", "r²SCAN+rVV10": -1.26, "HSE06-D3(BJ)": -1.12, "rev-vdW-DF2": -1.07, "RPBE": -0.79, "ωB97M-V": -1.19}, {"member": "1", "note": "Other bonds changed too, so its value isn't this step's."}, {"member": "2", "note": "Its own record lists a doubt. On its path the gas has already split at other atoms by intermediate 1, at -1.43 eV in r²SCAN+rVV10, and the way on to the named cation is uphill. In its path's product the new halogen also bridges to a second cation, Ga51. Its path ends as *GaF₂–F + H (on 1 P), where F65 is shared with Ga51.", "r²SCAN+rVV10": -0.97, "HSE06-D3(BJ)": -0.74, "rev-vdW-DF2": -0.8, "RPBE": -0.47, "ωB97M-V": -1.0}], "agreement": {"margin": 0.03, "all methods but RPBE": {"on_each_member's_sign": {"agree": 2, "disagree": 0}, "on_each_pair's_order": {"agree": 1, "disagree": 0}}, "all methods": {"on_each_member's_sign": {"agree": 2, "disagree": 0}, "on_each_pair's_order": {"agree": 1, "disagree": 0}}, "HSE06-D3(BJ) against r²SCAN+rVV10": {"on_each_member's_sign": {"agree": 2, "disagree": 0}, "on_each_pair's_order": {"agree": 1, "disagree": 0}, "mean_difference": 0.185, "mean_absolute_difference_as_percent_of_the_mean_size": 16.6, "mean_absolute_difference_in_changes_between_members_as_percent_of_their_mean_size": 31.0}, "rev-vdW-DF2 against r²SCAN+rVV10": {"on_each_member's_sign": {"agree": 2, "disagree": 0}, "on_each_pair's_order": {"agree": 1, "disagree": 0}, "mean_difference": 0.18, "mean_absolute_difference_as_percent_of_the_mean_size": 16.1, "mean_absolute_difference_in_changes_between_members_as_percent_of_their_mean_size": 6.9}, "ωB97M-V against r²SCAN+rVV10": {"on_each_member's_sign": {"agree": 2, "disagree": 0}, "on_each_pair's_order": {"agree": 1, "disagree": 0}, "mean_difference": 0.02, "mean_absolute_difference_as_percent_of_the_mean_size": 4.5, "mean_absolute_difference_in_changes_between_members_as_percent_of_their_mean_size": 34.5}, "RPBE against r²SCAN+rVV10": {"on_each_member's_sign": {"agree": 2, "disagree": 0}, "on_each_pair's_order": {"agree": 1, "disagree": 0}, "mean_difference": 0.485, "mean_absolute_difference_as_percent_of_the_mean_size": 43.5, "mean_absolute_difference_in_changes_between_members_as_percent_of_their_mean_size": 10.3}}}]}